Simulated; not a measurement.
{"formula": "BaSiS3", "space_group": "C2/c", "property": "lattice thermal conductivity", "of": {"temperature_K": 300}, "method": {"name": "the phonons' Boltzmann equation with three-phonon, four-phonon and isotope scattering, and wave-like tunnelling between branches, on forces from r²SCAN+rVV10", "program": "The DFT code, phono3py 4.13 and FourPhonon 1.3, with our own scripts for the force constants", "known_error": "In our test of r²SCAN near 300 K on 44 crystals that are bonded in three dimensions, it lay typically 13% above single crystals' measured values and 50% above polycrystals', and one in ten was off by a factor of 2."}, "notes": ["The crystal is taken as perfectly ordered, and any mixing of its elements on one kind of site, as in a solid solution, would usually lower the conductivity, and greatly if their masses differ widely.", "The conductivity is a mean over directions, for the perfect lattice as it is at 0 K, whether or not that survives to this temperature.", "The force constants were fitted to the forces in 70 randomly displaced supercells, with Born charges found by perturbation theory with r²SCAN.", "The strongest bonds set the cubic forces' share, which says little of a loosely held atom.", "The carriers' medians are weighted by the heat that each mode carries, and that of the free path needn't be the product of the other two. These medians follow whichever modes still carry the heat, so more scattering can raise them.", "Branches are counted from the lowest at each wavevector.", "The phonons' mesh has 210 wavevectors, and a listed mode's share of the heat is that of all its equivalent wavevectors together. The modes nearest Γ also stand for the longer waves that the mesh misses, so their shares, and those of the lowest frequencies, depend on the mesh.", "Tunnelling between branches is in the conductivity, and is left out of the shares of the heat and of the medians.", "An element's sites are numbered in the order in which the structure lists them.", "Wavevectors q are in the reciprocal axes of the conventional cell.", "The remaining notes are on the crystal's structure and ground state.", "The gap in r²SCAN+rVV10 is typically 20 to 30% too narrow, by our tests."], "values": {"conductivity_W_per_m_K": 1.1, "conductivity_by_axis_W_per_m_K": {"a": 0.91, "b": 1.1, "c": 1.4}, "principal_conductivities_W_per_m_K": [0.91, 1.1, 1.5], "isotopically_pure_conductivity_W_per_m_K": 1.2, "conductivity_in_100_nm_grains_W_per_m_K": 0.75, "conductivity_by_axis_within_one_100_nm_grain_W_per_m_K": {"a": 0.62, "b": 0.62, "c": 0.95}, "frequency_below_which_heat_is_carried_in_100_nm_grains_cm-1": {"50%": 32, "90%": 74}, "percent_of_heat_by_the_lowest_three_branches_in_100_nm_grains": 74, "lattice_thermal_diffusivity_mm2_per_s": 0.93, "isochoric_heat_capacity_MJ_per_m3_K": 1.24, "heat_carriers": {"median_free_path_nm": 49, "median_speed_km_per_s": 2.0, "median_lifetime_ps": 20, "percent_of_heat_capacity_that_carries_half_the_heat": 0.32}, "frequency_below_which_heat_is_carried_cm-1": {"50%": 26, "90%": 53}, "percent_of_heat_by_frequency_cm-1": {"0 to 20": 24, "20 to 30": 32, "30 to 40": 27, "40 to 50": 5, "50 to 60": 4, "60 to 70": 2, "70 to 80": 1, "80 to 90": 0, "over 90": 5}, "percent_of_heat_by_branch": {"1": 31, "2": 22, "3": 30, "4": 2, "5": 4, "6": 1, "7 to 90": 10}, "modes_that_carry_the_most_heat": [{"branch": 3, "at": "q = (0, 0, 1/5)", "equivalent_wavevectors": 2, "frequency_cm-1": 26, "speed_km_per_s": 4.9, "lifetime_ps": 42, "percent_of_heat": 7.1}, {"branch": 3, "at": "q = (0, 1/7, 0)", "equivalent_wavevectors": 2, "frequency_cm-1": 20, "speed_km_per_s": 3.7, "lifetime_ps": 64, "percent_of_heat": 6.1}, {"branch": 1, "at": "q = (0, 1/7, 0)", "equivalent_wavevectors": 2, "frequency_cm-1": 11, "speed_km_per_s": 2.0, "lifetime_ps": 170, "percent_of_heat": 4.8}, {"branch": 3, "at": "q = (0, 1/7, 1/5)", "equivalent_wavevectors": 4, "frequency_cm-1": 34, "speed_km_per_s": 4.3, "lifetime_ps": 15, "percent_of_heat": 3.6}, {"branch": 3, "at": "q = (1/3, 0, −1/5)", "equivalent_wavevectors": 2, "frequency_cm-1": 31, "speed_km_per_s": 3.9, "lifetime_ps": 22, "percent_of_heat": 3.4}, {"branch": 1, "at": "q = (0, 1/7, 1/5)", "equivalent_wavevectors": 4, "frequency_cm-1": 16, "speed_km_per_s": 2.1, "lifetime_ps": 58, "percent_of_heat": 3.3}, {"branch": 3, "at": "q = (1/3, 1/7, −1/5)", "equivalent_wavevectors": 4, "frequency_cm-1": 36, "speed_km_per_s": 3.4, "lifetime_ps": 15, "percent_of_heat": 2.7}, {"branch": 3, "at": "q = (1/3, 0, 0)", "equivalent_wavevectors": 2, "frequency_cm-1": 32, "speed_km_per_s": 4.0, "lifetime_ps": 18, "percent_of_heat": 2.7}], "heat_capacity_weighted_anharmonic_linewidth_percent_of_frequency": 3.4, "cubic_forces_at_classical_thermal_displacements_percent_of_harmonic": 18, "four_phonon_percent_of_heat_carrying_phonons_scattering": 8, "tunnelling_percent_of_conductivity": 13}, "structure": {"cell": {"a": 15.601, "b": 8.994, "c": 13.532, "beta": 112.8}, "sites": [["Ba", "4c", 0.25, 0.25, 0], ["Ba", "8f", 0.0798, 0.2405, 0.5003], ["Si", "4e", 0, 0.6681, 0.25], ["Si", "8f", 0.1236, 0.039, 0.2515], ["S", "4e", 0, 0.1526, 0.25], ["S", "8f", 0.0492, 0.4372, 0.8977], ["S", "8f", 0.1185, 0.2025, 0.7504], ["S", "8f", 0.1281, 0.0932, 0.1041], ["S", "8f", 0.226, 0.0935, 0.3983]], "relaxed_in": "r²SCAN+rVV10", "starting_structure": "a calculated one from the Alexandria database"}, "ground_state": {"method": "r²SCAN+rVV10", "program": "dft", "energy_above_hull_meV_per_atom": 60, "magnetic_order": "none"}, "notes_on_the_results": {"notes": ["The direction of the lowest principal value lies 2° from a.", "The conductivity would be 8% higher without four-phonon scattering, and unchanged in the relaxation-time approximation.", "Our own correction for the longest sound waves, which phono3py's mesh samples poorly, gives 19% of the conductivity.", "The grains' walls are taken to scatter every phonon. The conductivity in grains includes 0.15 W/(m K) of tunnelling, which was calculated again with the walls' scattering added to the modes' widths. The values by axis within one grain include tunnelling.", "Tunnelling isn't calculated again for the mean values without four-phonon scattering and with one isotope of each element, but is held at 0.15 W/(m K).", "By the fitted force constants, the lowest optical mode at Γ is 43 cm⁻¹, with 72% of its kinetic energy on Ba (53% on Ba2 and 20% on Ba1) and 26% on S (12% on S4 and 11% on S5); and the lowest mode of the waves that double the cell, at q = (0, 0, 1/2), is 31 cm⁻¹, with 61% of its kinetic energy on Ba (48% on Ba2 and 13% on Ba1) and 32% on S. Under 40 cm⁻¹ the fit can be off by tens of cm⁻¹, and can hide a weak instability. A mode can be low because its atoms are heavy, so these shares needn't show which atom is held most loosely.", "A separate calculation of its harmonic spectrum, by frozen waves, found no imaginary mode at its own wavevectors."]}, "run_times": {"this_property": ["Drawing of randomly displaced supercells: 4 s on 4 vCPUs (AMD EPYC).", "r²SCAN+rVV10 single point, 74 runs: from 10 s (90 atoms, 2 k-points) to 1.9 min (150 atoms, 2×2×2 k-mesh) on 16 vCPUs, summing to 37 min.", "r²SCAN DFPT permittivity and Born charges with their ground state (30 atoms, 15 k-points, further k-points of its own for the field's response): 40 s on 16 vCPUs (AMD EPYC).", "phono3py and FourPhonon, phonon Boltzmann transport with three-phonon scattering and randomly sampled four-phonon processes, after a fit of force constants to given forces (30 atoms, 210 three-phonon q-points): 9.3 min on 16 vCPUs (Intel Xeon).", "Together these used 12 vCPU-hours."]}}